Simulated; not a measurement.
{"series": "Defects on Si's site in ordered SiGe, at a charge of −2, as scatterers of heat", "what_changes": "the guest", "about": "These values are gathered from the members' own records, and the series may have further members that aren't given here. A pair of members is compared in the methods that have both. The methods disagree on it if two put it in opposite orders, each by more than any stated margin, and it's otherwise too close to tell if one is within that margin. Signs are counted likewise. A percentage is null where the mean size is within the margin. Agreement between methods doesn't show that they're right.", "quantities": [{"quantity": "the thermal resistivity that 1e20 defects per cm³ add at 300 K, in m K/kW", "methods_and_checks": ["Each value is from VASP's force constants in that method, our T-matrix for one defect, and phono3py's Boltzmann equation, with our own sum over the three lowest branches. HSE06 and PBEsol take part of their force constants from r²SCAN, so the three aren't independent. Scattering by free carriers is left out, and for dopants that give them the measured added resistivity is typically four times r²SCAN's. For other impurities r²SCAN's is typically off by a factor of 1.6, either way. Both missed our pass mark of 1.5. Defects nearly always lower the conductivity, so the tally of signs says little here."], "members": [{"member": "Be", "r²SCAN": 2.37, "HSE06": 2.32, "PBEsol": 2.82}, {"member": "Mg", "r²SCAN": 11.6, "HSE06": 11.3, "PBEsol": 14.1}, {"member": "Ca", "note": "It's rough in PBEsol, for a reason that its own record gives. In r²SCAN the guest has moved 0.9 Å off the site of the Si that it replaces, so it isn't a plain substitution.", "r²SCAN": 21.3, "HSE06": 19.4, "PBEsol": 23.6}, {"member": "Fe", "r²SCAN": 12.6, "HSE06": 13.2}, {"member": "Zn", "r²SCAN": 8.74, "HSE06": 8.79, "PBEsol": 9.74}, {"member": "Cd", "r²SCAN": 15.7, "HSE06": 14.6, "PBEsol": 16.5}], "agreement": {"all methods": {"on_each_member's_sign": {"agree": 6, "disagree": 0}, "on_each_pair's_order": {"agree": 15, "disagree": 0}}, "HSE06 against r²SCAN": {"on_each_member's_sign": {"agree": 6, "disagree": 0}, "on_each_pair's_order": {"agree": 15, "disagree": 0}, "mean_difference": -0.45, "mean_absolute_difference_as_percent_of_the_mean_size": 5.5, "mean_absolute_difference_in_changes_between_members_as_percent_of_their_mean_size": 13.9}, "PBEsol against r²SCAN": {"on_each_member's_sign": {"agree": 5, "disagree": 0}, "on_each_pair's_order": {"agree": 10, "disagree": 0}, "mean_difference": 1.41, "mean_absolute_difference_as_percent_of_the_mean_size": 11.8, "mean_absolute_difference_in_changes_between_members_as_percent_of_their_mean_size": 12.5}}}, {"quantity": "the fall in the conductivity, as a mean over directions, at 300 K with 1e20 defects per cm³, in per cent", "methods_and_checks": ["Each value is from VASP's force constants in that method, our T-matrix for one defect, and phono3py's Boltzmann equation, with our own sum over the three lowest branches. HSE06 and PBEsol take part of their force constants from r²SCAN, so the three aren't independent. Scattering by free carriers is left out, and for dopants that give them the measured added resistivity is typically four times r²SCAN's. For other impurities r²SCAN's is typically off by a factor of 1.6, either way. Both missed our pass mark of 1.5. Defects nearly always lower the conductivity, so the tally of signs says little here."], "members": [{"member": "Be", "r²SCAN": 23.3, "HSE06": 23.7, "PBEsol": 23.2}, {"member": "Mg", "r²SCAN": 59.8, "HSE06": 60.0, "PBEsol": 60.2}, {"member": "Ca", "note": "It's rough in PBEsol, for a reason that its own record gives. In r²SCAN the guest has moved 0.9 Å off the site of the Si that it replaces, so it isn't a plain substitution.", "r²SCAN": 73.2, "HSE06": 72.1, "PBEsol": 71.7}, {"member": "Fe", "r²SCAN": 61.7, "HSE06": 63.7}, {"member": "Zn", "r²SCAN": 52.8, "HSE06": 54.0, "PBEsol": 51.1}, {"member": "Cd", "r²SCAN": 66.8, "HSE06": 66.1, "PBEsol": 63.8}], "agreement": {"margin": 1.0, "all methods": {"on_each_member's_sign": {"agree": 6, "disagree": 0}, "on_each_pair's_order": {"agree": 15, "disagree": 0}}, "HSE06 against r²SCAN": {"on_each_member's_sign": {"agree": 6, "disagree": 0}, "on_each_pair's_order": {"agree": 15, "disagree": 0}, "mean_difference": 0.333, "mean_absolute_difference_as_percent_of_the_mean_size": 1.7, "mean_absolute_difference_in_changes_between_members_as_percent_of_their_mean_size": 7.3}, "PBEsol against r²SCAN": {"on_each_member's_sign": {"agree": 5, "disagree": 0}, "on_each_pair's_order": {"agree": 10, "disagree": 0}, "mean_difference": -1.18, "mean_absolute_difference_as_percent_of_the_mean_size": 2.4, "mean_absolute_difference_in_changes_between_members_as_percent_of_their_mean_size": 7.4}}}, {"quantity": "the guest's mean stiffness against being moved alone, as a change in per cent from that of the atom that it replaces", "methods_and_checks": ["Each value is from VASP's force constants in that method, our T-matrix for one defect, and phono3py's Boltzmann equation, with our own sum over the three lowest branches. HSE06 and PBEsol take part of their force constants from r²SCAN, so the three aren't independent. Scattering by free carriers is left out, and for dopants that give them the measured added resistivity is typically four times r²SCAN's. For other impurities r²SCAN's is typically off by a factor of 1.6, either way. Both missed our pass mark of 1.5."], "members": [{"member": "Be", "r²SCAN": -32.0, "HSE06": -31.0, "PBEsol": -28.0}, {"member": "Mg", "r²SCAN": -34.0, "HSE06": -36.0, "PBEsol": -35.0}, {"member": "Ca", "note": "It's rough in PBEsol, for a reason that its own record gives. In r²SCAN the guest has moved 0.9 Å off the site of the Si that it replaces, so it isn't a plain substitution.", "r²SCAN": -54.0, "HSE06": -55.0, "PBEsol": -56.0}, {"member": "Fe", "r²SCAN": -18.0, "HSE06": -23.0}, {"member": "Zn", "r²SCAN": -32.0, "HSE06": -33.0, "PBEsol": -28.0}, {"member": "Cd", "r²SCAN": -31.0, "HSE06": -31.0, "PBEsol": -27.0}], "agreement": {"margin": 2.0, "all methods": {"on_each_member's_sign": {"agree": 6, "disagree": 0}, "on_each_pair's_order": {"agree": 10, "disagree": 0, "too_close_to_tell": 5}}, "HSE06 against r²SCAN": {"on_each_member's_sign": {"agree": 6, "disagree": 0}, "on_each_pair's_order": {"agree": 10, "disagree": 0, "too_close_to_tell": 5}, "mean_difference": -1.33, "mean_absolute_difference_as_percent_of_the_mean_size": 5.0, "mean_absolute_difference_in_changes_between_members_as_percent_of_their_mean_size": 19.0}, "PBEsol against r²SCAN": {"on_each_member's_sign": {"agree": 5, "disagree": 0}, "on_each_pair's_order": {"agree": 5, "disagree": 0, "too_close_to_tell": 5}, "mean_difference": 1.8, "mean_absolute_difference_as_percent_of_the_mean_size": 8.2, "mean_absolute_difference_in_changes_between_members_as_percent_of_their_mean_size": 35.4}}}]}